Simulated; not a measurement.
{"formula": "HgH", "space_group": "Fddd", "property": "electric field gradients and quadrupole couplings", "method": {"name": "r²SCAN+rVV10", "program": "dft", "known_error": "These runs use's own PAW data, which differ from the ground state's."}, "notes": ["The gradients are for atoms at rest. Vzz is the tensor's principal value of largest size. A coupling is the size of eQVzz/h, for the isotope's tabulated quadrupole moment Q (Stone, IAEA, INDC(NDS)-0833, 2021).", "Spin–orbit coupling is left out, which can move the gradients at and beside Hg. In our tests it moved some heavy elements' by next to nothing, and Bi's in Bi₂Se₃ by over half.", "We haven't compared a gradient at Hg with measurement, so the known error doesn't cover it.", "Our tests had no ²H."], "caution": "Some of these results are doubtful; see the notes after them.", "structure": {"origin_choice": 2, "cell": {"a": 3.23, "b": 5.739, "c": 34.9}, "sites": [["Hg", "16g", 0.125, 0.125, 0.2912], ["H", "16e", 0.5094, 0.125, 0.125]], "relaxed_in": "r²SCAN+rVV10", "starting_structure": "a calculated one from the Alexandria database"}, "values": {"sites": {"Hg": {"Vzz_1e21_V_per_m2": 13.5, "asymmetry": 0.26, "Vzz_axis": "along c", "isotope": "201Hg", "quadrupole_coupling_size_MHz": 126, "highest_NQR_line_MHz": 63.8}, "H": {"Vzz_1e21_V_per_m2": 3.14, "asymmetry": 0.0, "isotope": "2H", "quadrupole_coupling_size_MHz": 0.217, "highest_NQR_line_MHz": 0.163}}}, "ground_state": {"method": "r²SCAN+rVV10", "program": "dft", "energy_above_hull_meV_per_atom": 91, "magnetic_order": "none"}, "notes_on_the_results": {"notes": ["At H, a coarser mesh of k-points may change the gradient by up to a quarter, or by 0.04 × 10²¹ V/m² where it is small."]}, "run_times": {"this_property": ["r²SCAN+rVV10 single point with electric field gradients (8 atoms, 3,125 k-points): 58 s on 4 vCPUs (Intel Xeon).", "r²SCAN+rVV10 single point with electric field gradients on a coarser k-mesh as a check (8 atoms, 1,120 k-points): 21 s on 4 vCPUs (Intel Xeon).", "Together these used 5.3 vCPU-minutes."]}}